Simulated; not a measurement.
{"formula": "Cr5Ge3", "space_group": "I4/mcm", "property": "relaxed structure and ground state", "method": {"name": "r²SCAN", "program": "VASP 6.6.1", "in_general": "The crystal is relaxed with density functional theory in VASP, a plane-wave PAW code, using r²SCAN, a meta-GGA functional, with spin. DFT starts from a learned potential's guess (PET-MAD or PET-OMat) where that lies near the starting structure, and from the starting structure too where the guess goes far. A few collinear magnetic orders are tried wherever a moment survives, and the relaxation keeps the starting symmetry unless such an order lowers it. All this is at 0 K, for perfectly ordered crystals, without zero-point energy, spin–orbit coupling, a Hubbard U or long-range dispersion forces. VASP gives the energies, forces and stresses, and our own optimiser moves the atoms and the cell, with the stress corrected for the finite cutoff.", "caveats": ["In our tests r²SCAN made most magnetic metals' net moments too large, a few by over half. A weak moment can be several times too large, and even a large one may not be real.", "r²SCAN puts the magnetic metals Cr, Fe and Co too low in energy beside many of their compounds, so one that has been made can seem unstable, most of all where that element is among its competing phases. In our tests, the formation energies of CoSb, Co₂P, Zr₂Co, HfCo₂, FeGe, FeSi and Cr₃Si lay about 0.1 to 0.2 eV per atom above measured ones, but those of Pt's alloys with Cr or Fe (CrPt₃, FePt, FePt₃ and Fe₃Pt) lay about as far below."]}, "notes": ["r²SCAN puts the magnetic metals Cr, Fe and Co too low in energy beside many of their compounds, so one that has been made can seem unstable, most of all where that element is among its competing phases. In our tests, the formation energies of CoSb, Co₂P, Zr₂Co, HfCo₂, FeGe, FeSi and Cr₃Si lay about 0.1 to 0.2 eV per atom above measured ones, but those of Pt's alloys with Cr or Fe (CrPt₃, FePt, FePt₃ and Fe₃Pt) lay about as far below.", "In our tests r²SCAN made most magnetic metals' net moments too large, a few by over half. A weak moment can be several times too large, and even a large one may not be real."], "caution": "Some of these results are doubtful; see the notes after them.", "values": {"volume_Å3_per_atom": 14.74, "density_g_per_cm3": 6.73, "formation_energy_eV_per_atom": -0.017, "cohesive_energy_eV_per_atom": 3.64, "band_gap_eV": 0.0, "magnetic_order": "antiferromagnetic", "net_spin_moment_μB_per_formula_unit": 0.0, "largest_atomic_spin_moment_μB": 3.04}, "structure": {"cell": {"a": 9.738, "c": 4.972}, "sites": [["Cr", "4b", 0, 0.5, 0.25], ["Cr", "16k", 0.0758, 0.2319, 0], ["Ge", "4a", 0, 0, 0.25], ["Ge", "8h", 0.167, 0.667, 0]], "relaxed_in": "r²SCAN", "starting_structure": "a calculated one from the Materials Project", "before_relaxation": {"space_group": "I4/mcm", "cell": {"a": 9.321, "c": 4.717}, "sites": [["Cr", "4b", 0, 0.5, 0.25], ["Cr", "16k", 0.0782, 0.2351, 0], ["Ge", "4a", 0, 0, 0.25], ["Ge", "8h", 0.1666, 0.6666, 0]]}}, "notes_on_the_results": {"notes": ["Relaxed Cr₅Ge₃: space group I4/mcm, 16 atoms in the primitive cell, 14.74 Å³ per atom, 6.73 g/cm³", "Neighbours: Cr1 has 10 Cr (2 at 2.49 and 8 at 2.98 Å) and 4 Ge at 2.61 Å. Cr2 has 6 Ge at 2.56 to 2.82 Å and 5 Cr (1 at 2.65, 2 at 2.89 and 2 at 2.98 Å). Ge1 has 2 Ge at 2.49 Å and 8 Cr at 2.68 Å. Ge2 has 10 Cr at 2.56 to 2.82 Å.", "Formation energy: −0.017 eV per atom, from antiferromagnetic bcc Cr (space group Im-3m) and Ge (space group Fd-3m).", "Cohesive energy: 3.64 eV per atom, from free atoms. The elements' own are Cr 3.47, Ge 3.87. These all leave out spin–orbit coupling, which usually lowers a free atom's energy more than a bound one's, and so would probably lower the crystal's cohesive energy by up to about 0.04 eV per atom.", "Magnetism: antiferromagnetic, with no net moment. Spins are opposed in all of the Cr1–Cr1 pairs at 2.49 Å and in all of the Cr2–Cr2 pairs at 2.65 Å. The moments within atomic spheres, whose radii are about 0.4 of each atom's shortest bond and so grow with it, are Cr1 ±2.94, Cr2 ±3.04 μB.", "This is the lowest state found from 83 collinear starts. On one structure close to the final one, rougher runs with fewer k-points give the states these energies in meV per Cr, by the share of pairs that are opposed: this order (all of Cr1–Cr1 at 2.49 Å, all of Cr2–Cr2 at 2.65 Å, all at 2.89 Å, half of Cr1–Cr2 at 2.98 Å and all of Cr2–Cr2 at 3.29 Å), −154; all of Cr1–Cr1 at 2.49 Å, all of Cr2–Cr2 at 2.65 Å, none at 2.89 Å, half of Cr1–Cr2 at 2.98 Å and all of Cr2–Cr2 at 3.29 Å, −53; half of Cr1–Cr1 at 2.49 Å, half of Cr2–Cr2 at 2.65 Å, half at 2.89 Å, half of Cr1–Cr2 at 2.98 Å and half of Cr2–Cr2 at 3.29 Å, −32; none of Cr1–Cr1 at 2.49 Å, none of Cr2–Cr2 at 2.65 Å, none at 2.89 Å, all of Cr1–Cr2 at 2.98 Å and none of Cr2–Cr2 at 3.29 Å, 0. With each relaxed and with the full k-points, this state lies 92 meV per Cr below the state that parallel spins led to. Some spins of a parallel start turned over by themselves, so there is no relaxed parallel state to compare with. The list leaves out further states, from −12.1 up.", "This order shifts atoms by up to 0.08 Å, which is averaged out in the structure above.", "Band gap (r²SCAN): none, so it is a metal. The density of states at the Fermi level, averaged over about 0.1 eV, is 0.61 per eV per atom."]}, "run_times": {"this_calculation": ["VASP, r²SCAN single point, 5 runs (16 atoms, spin-polarised, light settings): from 8.6 min (24 k-points) to 62 min (96 k-points) on 4 vCPUs, summing to 2.0 h.", "VASP, r²SCAN single point, 81 runs (spin-polarised): from 4.9 min (16 atoms, 96 k-points, light settings) to 3.6 h (32 atoms, 80 k-points, light settings) on 16 vCPUs, summing to 22 h.", "VASP, r²SCAN single point, 4 runs (32 atoms, spin-polarised): from 37 min (96 k-points, light settings) to 2.1 h (120 k-points) on 32 vCPUs, summing to 5.5 h.", "The learned potential PET-OMat, finite-difference Hessian to precondition DFT's relaxation, 12 runs: from 8 s (16 atoms) to 16 s (32 atoms) on 4 vCPUs, summing to 2.3 min.", "VASP, r²SCAN relaxation, 5 runs (16 atoms, spin-polarised): from 19 min (81 k-points, 4 steps) to 4.3 h (160 k-points, 15 steps) on 16 vCPUs, summing to 6.7 h.", "VASP, r²SCAN relaxation, 7 runs (spin-polarised): from 27 min (16 atoms, 81 k-points, 5 steps) to 7.0 h (32 atoms, 45 k-points, 16 steps) on 32 vCPUs, summing to 22 h.", "VASP, r²SCAN single point with band energies (16 atoms, 192 k-points, bands at 101 k-points, spin-polarised): 1.7 h on 16 vCPUs (AMD EPYC).", "Together these used 1377 vCPU-hours."]}}